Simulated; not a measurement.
{"formula": "KTlFe2I8", "space_group": "C2/m", "property": "electric field gradients and quadrupole couplings", "method": {"name": "r²SCAN+U+rVV10 (U = 2.5 eV on Fe)", "program": "dft", "known_error": "In our tests on 74 crystals, none a known magnet or with a U, 83 quadrupole couplings lay typically 10% from the measured ones, but small ones can be far off, and in four salts with nearly degenerate d orbitals Fe's Mössbauer splittings were mostly 1.6 to 3 times too large."}, "notes": ["The gradients are for atoms at rest. Vzz is the tensor's principal value of largest size. A coupling is the size of eQVzz/h, for the isotope's tabulated quadrupole moment Q (Stone, IAEA, INDC(NDS)-0833, 2021). A site's number counts its element's sites in the structure's order.", "Spin–orbit coupling is left out, which can move the gradients at and beside Tl and I. In our tests it moved some heavy elements' by next to nothing, and Bi's in Bi₂Se₃ by over half.", "We haven't compared a gradient at Tl with measurement, so the known error doesn't cover it.", "The gradients are those of the magnetic state, whose order, uneven filling of the orbitals or slight distortion can give a site a gradient or an asymmetry that the structure's symmetry forbids. Where it makes a site's atoms differ, the largest is given. An NQR line leaves out the hyperfine field of that order, which would split it.", "The remaining notes are on the crystal's structure and ground state.", "In our tests on five chlorides and bromides, the gap in r²SCAN with a U was up to 1.5 eV too narrow.", "With spin–orbit coupling a gap in r²SCAN+U+rVV10 is usually too narrow, so it needn't be nearer the real one than the gap without.", "r²SCAN+U+rVV10 can choose the wrong magnetic order, or give one to a crystal that really has none."], "caution": "The crystal's structure or ground state is in some doubt; see the notes after the results.", "values": {"sites": {"K": {"Vzz_1e21_V_per_m2": 0.51, "asymmetry": 0.45, "isotope": "39K", "quadrupole_coupling_size_MHz": 0.744, "highest_NQR_line_MHz": 0.384}, "Tl": {"Vzz_1e21_V_per_m2": 12.8, "asymmetry": 0.52}, "Fe": {"Vzz_1e21_V_per_m2": -0.77, "asymmetry": 0.22}, "I1": {"Vzz_1e21_V_per_m2": 33.6, "asymmetry": 0.16, "Vzz_axis": "towards a neighbouring Fe", "isotope": "127I", "quadrupole_coupling_size_MHz": 558, "highest_NQR_line_MHz": 167}, "I2": {"Vzz_1e21_V_per_m2": 33.5, "asymmetry": 0.14, "Vzz_axis": "towards a neighbouring Fe", "isotope": "127I", "quadrupole_coupling_size_MHz": 557, "highest_NQR_line_MHz": 166}, "I3": {"Vzz_1e21_V_per_m2": 35.7, "asymmetry": 0.18, "Vzz_axis": "towards a neighbouring Fe", "isotope": "127I", "quadrupole_coupling_size_MHz": 594, "highest_NQR_line_MHz": 177}}}, "structure": {"cell": {"a": 12.707, "b": 9.512, "c": 8.775, "beta": 108.45}, "sites": [["K", "2a", 0, 0, 0], ["Tl", "2c", 0, 0, 0.5], ["Fe", "4i", 0.3692, 0, 0.1919], ["I", "4i", 0.2458, 0, 0.373], ["I", "4i", 0.2555, 0, 0.8959], ["I", "8j", 0.0034, 0.2899, 0.257]], "relaxed_in": "r²SCAN+U+rVV10 (U = 2.5 eV on Fe)", "starting_structure": "a calculated one from the Alexandria database"}, "ground_state": {"method": "r²SCAN+U+rVV10", "program": "dft", "energy_above_hull_meV_per_atom": 96, "magnetic_order": "antiferromagnetic"}, "notes_on_the_results": {"notes": ["By Löwdin's projections, I1's p orbital along the axis of Vzz holds 1.65 electrons, and the two across it 1.89 each on average; I2's p orbital along the axis of Vzz holds 1.66 electrons, and the two across it 1.89 each on average; I3's p orbital along the axis of Vzz holds 1.65 electrons, and the two across it 1.88 each on average. These counts move charge from anions to cations, so they compare only between sites with like neighbours, and to about 0.03 electron. In our tests such counts followed large changes of a gradient, but not always those of about 10%.", "The remaining notes are on the crystal's structure and ground state.", "The crystal's relaxation began in space group P-3m1 with 12 atoms in the primitive cell, and didn't keep that symmetry.", "The ground state's band edges weren't searched for again with spin–orbit coupling, so its gap with that may be too wide."]}, "run_times": {"this_property": ["r²SCAN+U+rVV10 single point with electric field gradients (24 atoms, 72 k-points, spin-polarised): 3.3 min on 16 vCPUs (Intel Xeon).", "r²SCAN+U+rVV10 single point (24 atoms, 72 k-points, spin-polarised): 4.2 min on 16 vCPUs (Intel Xeon).", "Together these used 2.0 vCPU-hours."]}}